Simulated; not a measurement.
{"formula": "NiPtCrO6", "space_group": "P-31c", "property": "magnetocrystalline anisotropy and orbital moments", "method": {"name": "r²SCAN with spin–orbit coupling, by second variation with a local stand-in for r²SCAN's exchange–correlation kernel in the spins' response", "program": "dft", "known_error": "On 20 ferromagnetic metals in our tests, given their measured structures and orders, it had the measured easy direction for 15 and the anisotropy constant within a factor of two for 10, but another order can reverse its sign."}, "notes": ["The finest k-mesh has 2,560 points, with 107 empty bands and a smearing of 0.1 eV.", "In the calculated order, spins are opposed in all of the Cr–Ni pairs at 3.57 Å and in none of the Ni–Ni pairs at 4.20 Å. The real crystal's pattern can be another.", "The remaining notes are on the crystal's structure and ground state.", "The magnetic orders were compared without spin–orbit coupling, which is strong on Pt, and can change which is lowest.", "r²SCAN+U can choose the wrong magnetic order, or give one to a crystal that really has none."], "caution": "The crystal's structure or ground state is in some doubt; see the notes after the results.", "structure": {"cell": {"a": 4.997, "c": 8.407}, "sites": [["Ni", "2b", 0, 0, 0], ["Pt", "2c", "1/3", "2/3", 0.25], ["Cr", "2d", "2/3", "1/3", 0.25], ["O", "12i", 0.0115, 0.3535, 0.6272]], "relaxed_in": "r²SCAN+U (U = 2.4 eV on Ni and 1 eV on Cr)", "starting_structure": "a calculated one from the Alexandria database"}, "values": {"anisotropy_constant_MJ_per_m3": null}, "ground_state": {"method": "r²SCAN+U", "program": "dft", "energy_above_hull_meV_per_atom": 173, "magnetic_order": "ferrimagnetic"}, "notes_on_the_results": {"notes": ["None of the figures below is given as a value, since it is an oxide or a halide that comes out as a metal, which is often false and then spoils the anisotropy.", "Spin–orbit coupling is added to the collinear state by second variation. In r²SCAN the spin moments within atomic spheres are Ni 1.79, Pt 0.27, Cr −1.59, O 0.28 μB. This calculation leaves out the U, so its moments and gap differ from the ground state's. The net spin moment gives μ₀M = 0.26 T. The magnetic atoms are taken to be those of Ni and Cr.", "The spins come out lying in the plane at right angles to c. Along c they cost 1.48 meV per magnetic atom more, so K = −5.21 MJ/m³, to within about 0.54 from the k-points and their smearing.", "Orbital moments within atomic spheres, in second variation, with the spins along c and then along [1 −1 0], and positive where parallel to the atom's spin: Ni 0.078 and 0.097; Pt −0.005 and 0.075; Cr −0.030 and −0.087; O 0.008 and 0.012 μB.", "The remaining notes are on the crystal's structure and ground state.", "The crystal comes out as a metal with its U, which suits insulators: a U favours moments, and an order of charges or orbitals that would open a gap can be missed."]}, "run_times": {"this_property": ["r²SCAN single point with force-theorem magnetic anisotropy, 2 runs (18 atoms, 320 k-points, spin-polarised): 25 s and 67 s (2,560-point k-mesh for the non-self-consistent bands) on 16 vCPUs (AMD EPYC).", "pymatgen, Ewald sums of magnetic dipoles: 1 s on 4 vCPUs (AMD EPYC).", "Together these used 25 vCPU-minutes."]}}